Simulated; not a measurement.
{"formula": "KCuBr2F", "space_group": "P2_1/m", "property": "effective masses", "method": {"name": "r²SCAN+rVV10 without spin–orbit coupling or phonons, as the bare bands' conductivity masses, averaged over each edge's carriers at 300 K", "program": "The DFT code and BoltzTraP2 26.3.1"}, "notes": ["A carrier's mass is the harmonic mean over directions.", "The distance to the next band is the least at one k-point, among the states within 0.1 eV of the edge.", "The moments are held in their order, which a real crystal may have lost at 300 K. Another order, even of nearly the same energy, can halve or double a heavy mass.", "Values are capped at 50 mₑ. A heavier mass is only rough, and the interpolation's noise can make it far too light.", "The remaining notes are on the crystal's structure and ground state.", "Without a U, the gap in r²SCAN+rVV10 of a compound with moments on an open d shell can be several times too narrow.", "r²SCAN+rVV10 can choose the wrong magnetic order, or give one to a crystal that really has none."], "caution": "Some of these results are doubtful; see the notes after them.", "structure": {"cell": {"a": 6.965, "b": 4.235, "c": 8.071, "beta": 106.6}, "sites": [["K", "2e", 0.1089, 0.25, 0.3245], ["Cu", "2e", 0.3722, 0.25, 0.7897], ["Br", "2e", 0.6037, 0.25, 0.3736], ["Br", "2e", 0.7113, 0.25, 0.9526], ["F", "2e", 0.0988, 0.25, 0.688]], "relaxed_in": "r²SCAN+rVV10", "starting_structure": "a calculated one from the Alexandria database"}, "values": {"electron_mass_mₑ": 5.7, "electron_masses_by_direction_mₑ": {"along b": 2.5, "along [101]": 12, "at 10° from [10−1]": 30}, "electron_density_of_states_mass_mₑ": 4.3, "effective_density_of_conduction_states_at_300_K_per_cm3": 2.2e+20, "distance_to_the_next_conduction_band_of_its_spin_eV": 0.03, "hole_mass_mₑ": 3.0, "hole_masses_by_direction_mₑ": {"along b": 1.1, "at 2° from c": 14, "at 2° from the normal to the bc plane": "over 50"}, "hole_density_of_states_mass_mₑ": 4.8, "effective_density_of_valence_states_at_300_K_per_cm3": 2.6e+20, "distance_to_the_next_valence_band_of_its_spin_eV": 0.18}, "ground_state": {"method": "r²SCAN+rVV10", "program": "dft", "energy_above_hull_meV_per_atom": 43, "magnetic_order": "antiferromagnetic"}, "notes_on_the_results": {"notes": ["Holes: 1.08 mₑ along b, 14.5 at 2° from c and 500 at 2° from the normal to the bc plane, with a harmonic mean of 3.01. Their density-of-states mass, with all bands and valleys, is 4.79 mₑ. At the edge's own wavevector, the next band of its spin lies 0.36 eV lower. Among the states within 0.1 eV of the edge, that vertical distance falls to about 0.18 eV.", "The gap of these bands, 0.59 eV, is well under HSE06's, 2.18, but HSE06 can overstate the gaps of such compounds, so either may be the nearer.", "The magnetic cell is twice as large as the crystal's primitive cell. That folds the bands, so the next band can be the same one, brought from another wavevector.", "The remaining notes are on the crystal's structure and ground state.", "The crystal's relaxation moved far from the starting structure."], "on_the_method": {"known_error": "We have no test on magnets or on bands as narrow as its electrons' and holes', whose masses depend strongly on the functional, and whose real carriers often hop as small polarons."}}, "run_times": {"this_property": ["r²SCAN+rVV10 single point with band energies, 5 runs (20 atoms, 84 k-points, spin-polarised): from 41 s (bands at 115 k-points) to 1.7 min (bands at 320 k-points) on 16 vCPUs (Intel Xeon), summing to 5.5 min.", "BoltzTraP2, band interpolation and Boltzmann transport (20 atoms, 12 bands, 273 irreducible k-points): 6 s on 4 vCPUs (AMD EPYC).", "Together these used 89 vCPU-minutes."]}}